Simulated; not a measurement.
{"step": "cyclo[CCCHCHCH]* → CCHCHCHC*", "face": "tetragonal MoSi₂(110)", "about": "Part of a network of reactions for the thermal atomic layer deposition of MoSi2 on itself. The slab was cut from the crystal at rev-vdW-DF2's lattice (a = 3.215, c = 7.867 Å), and is 6.8 Å thick, with its lowest 50% of atoms held and Mo and Si outermost. In rev-vdW-DF2 its surface energy is 8% above that of the lowest face that was tried, (112), at chemical potentials midway between those of the film's equilibria with its two neighbouring solids. In rev-vdW-DF2's tests of this slab with Cl, CO and an adatom, a finer k-mesh than the energies' moved an energy of adsorption by up to 0.005 eV (0.2%), a wider cell (where the site was the same) by 0.007 eV (0.3%), and more held layers by 0.04 eV (2.1%), where the percentages are of those energies' mean size. The film is taken to be this form of the crystal, though it may grow in another, or be amorphous.", "method": "Plane-wave PAW DFT in our DFT code. rev-vdW-DF2 made the structures and vibrations, from starts that learned potentials proposed, and r²SCAN+rVV10, optB88-vdW and RPBE are single points on those structures. optB88-vdW is close kin to rev-vdW-DF2, so their agreement shows little, and RPBE has no dispersion, so it binds large fragments too weakly. A star marks what is adsorbed. Each fragment is alone in its cell on a clean face, where a film that grows is crowded and rough. Energies are electronic, with no zero-point energy unless they say so. The slab is Mo28Si56, with its lowest 42 atoms held, in a cell of 1.25 nm² by 25 Å, with a dipole correction. Its k-mesh is 2×2 shifted for structures and 3×3 for energies, which are extrapolated from a Gaussian smearing of 0.2 eV. Each energy had a search for lower electronic states. rev-vdW-DF2's also tested for a magnet, and the other methods have spin only where it found one. Wavenumbers are with the slab held still, so by the reduced mass the stretch of a bond to one of its atoms is too low, by up to about half where that atom is much the lighter. Reactants and products are each at their lowest found, and apart, from runs that aren't among those timed here. Atoms count as bonded within 1.22 times the sum of their covalent radii plus 0.1 Å, and hollows of different stacking aren't told apart.", "search": "The learned potential PET-MAD began 18 scans and 40 guesses with the bonds half made, and refined the lowest, which it also tried at 24 other places. Another learned potential climbed from 32 copies of the lowest tops. DFT tried 2 of the lowest paths, and a lower one may exist. Moves between sites and conformers are taken to be faster than the step. One calculator jumped between all these structures, which is the likely cause of any warning on its trajectory's energy.", "known_errors": ["Against 15 barriers of small molecules on Ru, Rh, Ir and NiAl, derived from measurements (three are those of functionals that match molecular beams, one of them RPBE), the mean absolute error was 0.41 eV (46% of the mean size) in rev-vdW-DF2, 0.50 (55%) in r²SCAN+rVV10, 0.35 (39%) in optB88-vdW and 0.16 (18%) in RPBE. On average rev-vdW-DF2 put the 7 from the gas 0.56 eV (77%) too low, the 5 splittings on the surface 0.29 eV (31%) too low and the 3 recombinations 0.28 eV (22%) too high. In rev-vdW-DF2, 29 differences between them of over 0.2 eV (0.87 on average) were 58% off, and 86% had the right sign. So rev-vdW-DF2 missed our pass mark (0.2 eV and 25%, with differences under 50% off and 85% right in sign). RPBE met it. Trends between faces are barely tested. No measured case had a halogen, a precursor or a large ligand, or was on Mo or a silicide.", "A random 162 steps were searched again on PET-MAD alone, about three times as hard and from another seed. In rev-vdW-DF2 its top was over 0.1 eV lower (about 14% of a typical barrier) in 24, and that much higher in 11. Only 10 of the lower ones were converged saddles that lead to the products, and those were at most 0.5 eV lower.", "As a test of the program alone, VASP made r²SCAN+rVV10 single points on the same structures for 1099 steps of smaller fragments without spin. Its barriers differed from our DFT code's by a mean 0.004 eV (0.6% of their mean size), and by at most 0.03."], "outcome": "The top is a saddle that was converged on DFT's forces, with a negative curvature along its mode. DFT relaxations from its two sides gave the structures before and after it. Those could stop at 0.05 eV/Å, so either may be a shelf and no true minimum.", "top_above_the_reactants_eV": {"rev-vdW-DF2": 1.97, "r²SCAN+rVV10": 2.15, "optB88-vdW": 1.86, "RPBE": 1.62, "range": "0.53 eV, 28% of their mean size (0.29 eV without RPBE)"}, "reaction_energy_eV": {"rev-vdW-DF2": 0.48, "r²SCAN+rVV10": 0.44, "optB88-vdW": 0.4, "RPBE": 0.42, "range": "0.08 eV, 18% of their mean size (0.08 eV without RPBE)", "signs": "agree"}, "rates": {"about": "By transition-state theory, at kT/h over the highest in free energy of the top and the two sides, with no tunnelling, diffusion or count of equivalent paths. Where two fragments meet, a constant is per site, and is to be multiplied by both coverages. The adsorbate's atoms vibrate harmonically on a rigid slab, with imaginary modes and those under 50 cm⁻¹ raised to that, which understates the entropy of what is loosely bound.", "°C": [200, 300, 400], "forward": {"rev-vdW-DF2_zero_point_change_to_the_top_eV": -0.13, "rev-vdW-DF2_prefactor_over_the_top_at_300_°C_per_s": "1.9e+14", "log10_rate_constant_per_s": {"rev-vdW-DF2": [-5.5, -1.9, 0.6], "r²SCAN+rVV10": [-7.3, -3.4, -0.7], "optB88-vdW": [-4.3, -0.9, 1.4], "RPBE": [-1.7, 1.2, 3.3], "range": [5.6, 4.6, 4.0], "range_without_RPBE": [3.0, 2.5, 2.1]}}, "backward": {"rev-vdW-DF2_zero_point_change_to_the_top_eV": -0.04, "rev-vdW-DF2_prefactor_over_the_top_at_300_°C_per_s": "6.6e+13", "log10_rate_constant_per_s": {"rev-vdW-DF2": [-1.7, 1.0, 3.0], "r²SCAN+rVV10": [-4.0, -0.8, 1.4], "optB88-vdW": [-1.4, 1.3, 3.2], "RPBE": [1.5, 3.7, 5.3], "range": [5.5, 4.5, 3.9], "range_without_RPBE": [2.6, 2.1, 1.8]}}}, "in_rev-vdW-DF2": {"apart": {"cyclo[CCCHCHCH]*": "C to 1 Mo and 1 Si (×2); C to 1 Mo (×3)", "CCHCHCHC*": "C to 2 Mo and 2 Si; C to 1 Mo; C to 1 Mo and 2 Si"}, "along_the_path": {"before": {"eV_against_the_top_on_the_structures_mesh": -0.17, "parting_C1–C2_Å": 1.55, "bonded": "C to 1 Mo; C to 1 Mo and 2 Si"}, "top": {"eV_against_the_top_on_the_structures_mesh": 0.0, "parting_C1–C2_Å": 1.95, "bonded": "C to 1 Mo; C to 1 Mo and 2 Si"}, "after": {"eV_against_the_top_on_the_structures_mesh": -0.85, "parting_C1–C2_Å": 3.21, "bonded": "C to 1 Mo and 2 Si (×2)"}}, "at_the_top": {"bonds_to_the_slab_Å": {"C1–Mo(s)": [1.93], "C2–Si(s)": [1.98, 1.99], "C2–Mo(s)": [2.29]}, "own_bonds_Å": {"C2–C3": 1.44, "C3–H4": 1.09, "C3–C5": 1.38, "C5–H6": 1.09, "C1–C7": 1.36, "C5–C7": 1.43, "C7–H8": 1.09}, "bader_charge_e": -1.58, "bader_charges_e": {"C1": -0.43, "C2": -1.25, "C3": 0.0, "H4": 0.03, "C5": -0.01, "H6": 0.04, "C7": -0.01, "H8": 0.06}, "work_function_eV": {"clean": 4.45, "with_it": 4.09}, "d_band_centre_of_the_bonded_atoms_when_clean_eV": -0.11, "largest_move_of_a_slab_atom_Å": 0.15, "wavenumbers_cm-1": "277i 61 115 125 270 291 425 496 544 694 720 771 810 894 1026 1079 1144 1204 1362 1373 1516 3058 3080 3108", "structure_Å": "C1 0.00 0.00 1.97; C2 -0.33 -1.82 1.36; C3 -0.43 -2.36 2.70; H4 -0.61 -3.42 2.85; C5 -0.28 -1.49 3.76; H6 -0.34 -1.78 4.80; C7 -0.04 -0.15 3.32; H8 0.10 0.69 4.00; Mo(s) 0.01 0.02 0.05; Si(s) 0.90 -2.55 0.00; Si(s) -1.76 -2.04 0.00"}}, "run_times": ["a search for a fragment's poses with the learned potential PET-MAD (92 atoms): 789 s on 16 vCPUs (AMD EPYC).", "a search for a step's saddles with the learned potential PET-MAD (92 atoms): 1,073 s on 16 vCPUs (Intel Xeon).", "rev-vdW-DF2 search for a saddle and its ends in our DFT code, with the learned potential PET-MAD choosing the steps (92 atoms): 1,030 s on 16 vCPUs (Intel Xeon).", "rev-vdW-DF2 relaxation of a slab in our DFT code (84 atoms): 23 s on 16 vCPUs (AMD EPYC).", "rev-vdW-DF2 single point on a slab in our DFT code, with a search for lower electronic states, 3 runs (84 to 92 atoms): 23 to 469 s each on 16 vCPUs (AMD EPYC, Intel Xeon).", "r²SCAN+rVV10 single point on a slab in our DFT code, with a search for lower electronic states, 2 runs (84 to 92 atoms): 89 to 109 s each on 16 vCPUs (AMD EPYC).", "optB88-vdW single point on a slab in our DFT code, with a search for lower electronic states, 2 runs (84 to 92 atoms): 34 to 138 s each on 16 vCPUs (AMD EPYC, Intel Xeon).", "RPBE single point on a slab in our DFT code, with a search for lower electronic states, 2 runs (84 to 92 atoms): 37 to 69 s each on 16 vCPUs (AMD EPYC, Intel Xeon).", "searches for saddles and their ends with a learned potential, and not DFT (92 atoms): 23 s on one shared H100.", "rev-vdW-DF2 force constants of an adsorbate by finite differences in our DFT code, 2 runs (92 atoms): 281 to 448 s each on 16 vCPUs (AMD EPYC)."]}